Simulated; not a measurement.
{"material": "amorphous Si₆₉H₂₀N₁₁ at 2.355 g/cm³", "nominal_atomic_percent": {"H": 20.0, "N": 11.0, "Si": 69.0}, "how_its_cells_were_made": "Learned potentials (NEPs) cooled 6 melts of about 116 atoms (starting temperature 2700 to 3100 K) at 5.8 to 27 K/ps, at the stated density. Of several coolings of each, the amorphous one of lowest energy was annealed by the learned potential PET-MAD. The amorphous ones were 6 from NEP89. VASP, in r²SCAN+rVV10 without spin, then relaxed each glass's atoms at 0 K. Springs hindered gas molecules from forming while it was hot. The density is an input. So fast a quench leaves far more dangling bonds than a real film has, and the composition may really crystallise or unmix.", "cell": "Number 5 of 6. One cell's values scatter about the glass's.", "atoms_in_the_cell": {"H": 23, "N": 13, "Si": 80}, "structure": {"method": "A learned potential's quench, last relaxed in r²SCAN+rVV10 by our DFT code.", "cubic_cell_side_angstrom": 12.002, "positions_angstrom": {"H": [[7.36, 4.56, 8.12], [3.61, 8.9, 7.62], [10.63, 0.41, 5.33], [7.11, 5.4, 11.88], [5.03, 4.18, 8.03], [8.65, 4.1, 4.18], [2.85, 5.91, 10.79], [6.99, 0.69, 3.13], [8.46, 0.19, 6.81], [5.64, 8.46, 3.28], [5.75, 4.64, 5.69], [7.08, 0.21, 9.5], [2.68, 3.5, 11.21], [5.69, 1.98, 2.16], [9.32, 0.54, 1.73], [8.39, 2.21, 7.13], [5.15, 6.49, 11.19], [3.66, 4.24, 5.29], [9.58, 10.7, 2.41], [7.26, 1.6, 4.99], [5.96, 2.2, 8.92], [6.33, 9.85, 8.95], [6.07, 2.06, 7.01]], "N": [[8.61, 7.98, 5.24], [8.26, 8.49, 2.6], [9.75, 6.18, 3.21], [5.37, 6.36, 1.67], [6.31, 3.96, 5.19], [4.12, 6.54, 4.07], [7.02, 6.28, 3.87], [5.01, 3.95, 0.12], [4.25, 4.06, 2.78], [6.93, 4.12, 2.27], [4.25, 1.46, 10.72], [4.09, 10.83, 9.81], [3.37, 1.92, 1.28]], "Si": [[5.16, 7.41, 0.34], [9.26, 5.93, 9.99], [5.19, 7.05, 8.83], [11.41, 10.22, 9.59], [7.97, 3.02, 1.51], [2.78, 10.87, 0.76], [0.39, 2.93, 5.24], [11.2, 11.22, 0.68], [3.46, 7.65, 5.26], [5.56, 6.98, 3.27], [6.65, 8.58, 9.65], [8.48, 10.11, 3.22], [9.61, 2.6, 7.88], [0.08, 8.3, 2.76], [0.9, 1.51, 11.24], [4.87, 8.33, 6.94], [5.84, 10.48, 6.67], [2.25, 1.55, 5.96], [10.65, 6.26, 6.41], [8.45, 7.22, 3.72], [1.04, 4.84, 4.0], [6.55, 11.32, 2.75], [10.82, 8.94, 0.82], [2.39, 5.06, 7.75], [3.02, 6.5, 9.41], [9.14, 1.57, 2.81], [3.22, 8.6, 0.33], [1.03, 2.34, 9.16], [3.41, 4.95, 4.0], [10.99, 1.32, 4.19], [0.16, 5.53, 0.56], [3.79, 2.73, 11.8], [8.17, 10.76, 7.09], [2.9, 2.77, 7.82], [9.2, 9.61, 5.38], [11.28, 6.42, 4.1], [10.17, 0.4, 10.84], [5.38, 4.66, 1.64], [9.99, 5.42, 1.65], [4.33, 2.32, 2.64], [0.13, 11.11, 7.56], [11.94, 8.17, 10.81], [6.38, 11.29, 0.34], [9.09, 10.03, 9.19], [8.49, 6.19, 0.1], [6.08, 4.93, 8.77], [2.9, 9.93, 4.85], [0.96, 11.2, 11.18], [0.84, 10.22, 3.84], [1.7, 6.43, 6.01], [11.5, 5.92, 10.37], [4.15, 1.31, 4.66], [8.56, 8.34, 0.9], [8.61, 7.78, 8.68], [6.3, 4.05, 10.97], [7.96, 11.73, 10.62], [4.3, 11.49, 8.19], [1.53, 8.3, 9.04], [0.42, 4.52, 8.79], [0.7, 3.75, 1.96], [11.17, 0.98, 8.58], [6.67, 9.07, 11.88], [10.78, 2.55, 11.43], [11.14, 4.03, 6.91], [4.58, 1.66, 9.0], [1.65, 1.73, 1.41], [10.49, 3.12, 1.64], [2.36, 11.32, 6.81], [0.3, 0.15, 2.6], [1.23, 7.59, 0.88], [11.52, 9.77, 5.77], [7.28, 4.58, 3.94], [7.72, 2.35, 11.28], [6.07, 2.3, 5.55], [0.28, 7.89, 7.04], [4.9, 11.11, 4.48], [4.38, 11.79, 11.27], [9.25, 3.57, 9.97], [2.81, 9.79, 10.35], [8.37, 6.8, 6.58]]}}, "density": {"method": "It's an input.", "g_per_cm3": 2.36}, "pressure": {"method": "The static pressure at that density, in r²SCAN+rVV10 by our DFT code.", "known_error": "It was within 1.5 GPa of VASP's in 19 films. It depends on the quench, and isn't a prediction of a deposited film's stress.", "gpa": 3.9}, "thermal_conductivity": {"method": "Calculated by the harmonic theory of Allen and Feldman, in r²SCAN+rVV10 without spin, by our plane-wave PAW DFT code. That relaxed the cell's atoms again at its volume, to 0.003 eV/Å, and found its force constants by perturbation theory, at 500 eV and the k-point (¼, ¼, ¼). They were interpolated to 4×4×4 wavevectors. The long-ranged forces of the Born charges are left out in this cell, where the filled and empty levels at that k-point, which may be a defect's, lie within 0.5 eV, and the levels there are smeared by 0.05 eV. A mode's diffusivity sums its couplings to the others by the heat flux, and we gave that sum's delta function a Gaussian's standard deviation of 1.2 meV, which is four spacings of the lower half of the modes. The modes have Bose–Einstein statistics, and the structure is frozen at every temperature. Anharmonicity, the long free paths of sound waves, any electrons' heat and a film's interfaces are left out.", "known_error": "It failed its check, and can read far too low. For 17 films of silicon nitride, silicon and carbon at room temperature, it gave a median 0.7 of the measured value, and 0.4 to 1.0 for eight in ten. It told them apart no better than one constant does. Hydrogenated silicon came out at a third of the measured value, and a bulk diamond-like carbon at under a tenth. Three carbon films read 0.8 to 1.5 at room temperature, and 0.4 to 0.9 at 100 K.", "cautions": ["Some of these results are doubtful; see the notes after them."], "at_300_k_w_per_m_k": 0.634, "along_x_y_and_z_at_300_k_w_per_m_k": [0.627, 0.627, 0.647], "by_temperature_w_per_m_k": {"100 K": 0.371, "150 K": 0.489, "200 K": 0.561, "250 K": 0.605, "300 K": 0.634, "400 K": 0.666, "500 K": 0.684, "600 K": 0.694}, "notes_on_the_results": {"cautions": ["In this cell, halving or doubling the Gaussian changes the value at 100 K by 11%."]}}, "run_times": ["r²SCAN+rVV10 relaxation, perturbation theory and Allen–Feldman sums in our DFT code (116 atoms): 1,551 s on 16 vCPUs (AMD EPYC)."]}